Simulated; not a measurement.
{"formula": "Cu6ZnGa3", "space_group": "P2_1/m", "property": "electric field gradients and quadrupole couplings", "method": {"name": "r²SCAN", "program": "dft", "known_error": "In our tests on 74 crystals, 83 quadrupole couplings of various elements lay typically 10% from the measured ones, and within 25% four times in five, though small ones can be far off."}, "notes": ["The gradients are for atoms at rest. Vzz is the tensor's principal value of largest size. A coupling is the size of eQVzz/h, for the isotope's tabulated quadrupole moment Q (Stone, IAEA, INDC(NDS)-0833, 2021). A site's number counts its element's sites in the structure's order."], "caution": "Some of these results are doubtful; see the notes after them.", "values": {"sites": {"Cu1": {"Vzz_1e21_V_per_m2": 1.35, "asymmetry": 0.21, "Vzz_axis": "at 69° to its shortest bond (to Ga)", "isotope": "63Cu", "quadrupole_coupling_size_MHz": 7.2, "highest_NQR_line_MHz": 3.63}, "Cu2": {"Vzz_1e21_V_per_m2": 1.03, "asymmetry": 0.1, "Vzz_axis": "towards a neighbouring Ga", "isotope": "63Cu", "quadrupole_coupling_size_MHz": 5.45, "highest_NQR_line_MHz": 2.73}, "Cu3": {"Vzz_1e21_V_per_m2": -1.22, "asymmetry": 0.15, "Vzz_axis": "along a", "isotope": "63Cu", "quadrupole_coupling_size_MHz": 6.48, "highest_NQR_line_MHz": 3.25}, "Cu4": {"Vzz_1e21_V_per_m2": -0.39, "asymmetry": 0.45, "Vzz_axis": "towards a neighbouring Cu", "isotope": "63Cu", "quadrupole_coupling_size_MHz": 2.05, "highest_NQR_line_MHz": 1.06}, "Cu5": {"Vzz_1e21_V_per_m2": -0.62, "asymmetry": 0.03, "Vzz_axis": "towards a neighbouring Cu", "isotope": "63Cu", "quadrupole_coupling_size_MHz": 3.3, "highest_NQR_line_MHz": 1.65}, "Cu6": {"Vzz_1e21_V_per_m2": 0.74, "asymmetry": 0.99, "isotope": "63Cu", "quadrupole_coupling_size_MHz": 3.95, "highest_NQR_line_MHz": 2.28}, "Zn": {"Vzz_1e21_V_per_m2": 1.32, "asymmetry": 0.27, "isotope": "67Zn", "quadrupole_coupling_size_MHz": 3.89, "highest_NQR_line_MHz": 1.15}, "Ga1": {"Vzz_1e21_V_per_m2": -1.77, "asymmetry": 0.8, "isotope": "69Ga", "quadrupole_coupling_size_MHz": 7.31, "highest_NQR_line_MHz": 4.02}, "Ga2": {"Vzz_1e21_V_per_m2": -0.69, "asymmetry": 0.87, "isotope": "69Ga", "quadrupole_coupling_size_MHz": 2.87, "highest_NQR_line_MHz": 1.61}, "Ga3": {"Vzz_1e21_V_per_m2": 2.38, "asymmetry": 0.34, "isotope": "69Ga", "quadrupole_coupling_size_MHz": 9.83, "highest_NQR_line_MHz": 5.01}}}, "structure": {"cell": {"a": 7.017, "b": 4.194, "c": 9.15, "beta": 110.35}, "sites": [["Cu", "2e", -0.0009, 0.25, 0.33], ["Cu", "2e", 0.1964, 0.25, 0.1328], ["Cu", "2e", 0.3947, 0.25, 0.9304], ["Cu", "2e", 0.6014, 0.25, 0.731], ["Cu", "2e", 0.7935, 0.25, 0.5322], ["Cu", "2e", 0.9962, 0.25, 0.8298], ["Zn", "2e", 0.3896, 0.25, 0.4293], ["Ga", "2e", 0.1817, 0.25, 0.6282], ["Ga", "2e", 0.5843, 0.25, 0.226], ["Ga", "2e", 0.8063, 0.25, 0.0272]], "relaxed_in": "r²SCAN", "starting_structure": "a calculated one from the Alexandria database"}, "ground_state": {"method": "r²SCAN", "program": "dft", "energy_above_hull_meV_per_atom": 30, "magnetic_order": "none"}, "notes_on_the_results": {"notes": ["At Cu1, a coarser mesh of k-points changes the gradient by 5%.", "At Cu2, a coarser mesh of k-points changes the gradient by 5%.", "At Cu3, a coarser mesh of k-points changes the gradient by 8%.", "At Cu4, a coarser mesh of k-points changes the gradient by 17%.", "At Cu5, a coarser mesh of k-points changes the gradient by 15%.", "At Cu6, a coarser mesh of k-points changes the gradient by 10%.", "By Löwdin's projections, Cu1's d orbitals hold 9.75 electrons, and dxy + dx²−y² − (dxz + dyz)/2 − dz² is +0.01, with z along the axis of Vzz; Cu2's d orbitals hold 9.75 electrons, and dxy + dx²−y² − (dxz + dyz)/2 − dz² is +0.01, with z along the axis of Vzz; Cu3's d orbitals hold 9.73 electrons, and dxy + dx²−y² − (dxz + dyz)/2 − dz² is −0.02, with z along the axis of Vzz. These counts move charge from anions to cations, so they compare only between sites with like neighbours, and to about 0.03 electron. A positive imbalance makes Vzz more positive, but uneven p orbitals, which aren't counted, often outweigh it.", "At Zn, Ga1, Ga2 and Ga3, a coarser mesh of k-points may change the gradient by up to a quarter, or by 0.04 × 10²¹ V/m² where it is small.", "Where the asymmetry is near 1, Vzz's sign and axis say little."]}, "run_times": {"this_property": ["r²SCAN single point with electric field gradients, 2 runs (20 atoms): 26 s (360 k-points) and 35 s (700 k-points) on 16 vCPUs (AMD EPYC).", "r²SCAN single point (20 atoms, 360 k-points): 42 s on 16 vCPUs (AMD EPYC).", "Together these used 27 vCPU-minutes."]}}